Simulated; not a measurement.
{"formula": "CaCrOsP2", "space_group": "I-4m2", "property": "band gap", "method": {"name": "HSE06, without phonons or spin–orbit coupling", "program": "dft", "known_error": "In our tests HSE06 closed several narrow gaps, of up to 0.3 eV, and an optical one of 0.75 eV. A zero can also be false where the real crystal has a lower symmetry."}, "notes": ["The run keeps the crystal's symmetry, so it could miss a gap that needs orbitals or charges to order.", "The remaining notes are on the crystal's structure and ground state.", "r²SCAN puts the magnetic metals Cr, Fe and Co too low in energy beside many of their compounds, so one that has been made can seem unstable, most of all where that element is among its competing phases.", "r²SCAN can give a metal moments that are too large, or that the real one lacks, and can choose the wrong order."], "values": {"band_gap_eV": 0.0}, "structure": {"cell": {"a": 3.992, "c": 10.086}, "sites": [["Ca", "2a", 0, 0, 0], ["Cr", "2c", 0, 0.5, 0.25], ["Os", "2d", 0, 0.5, 0.75], ["P", "4e", 0, 0, 0.3731]], "relaxed_in": "r²SCAN", "starting_structure": "a calculated one from the Alexandria database"}, "ground_state": {"method": "r²SCAN", "program": "dft", "energy_above_hull_meV_per_atom": 5, "band_gap_eV": 0.0, "band_gap_with_spin_orbit_eV": 0.0, "magnetic_order": "ferromagnetic"}, "notes_on_the_results": {"notes": ["Neither spin has a gap at the Fermi level in HSE06."]}, "run_times": {"this_property": ["HSE06 single point with band energies (5 atoms, 243 k-points, bands at 7 k-points, spin-polarised): 35 s on 16 vCPUs (Intel Xeon).", "HSE06 single point (5 atoms, 243 k-points, spin-polarised): 19 s on 16 vCPUs (Intel Xeon).", "Together these used 14 vCPU-minutes."]}}